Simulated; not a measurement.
{"formula": "AgZnRhF6", "space_group": "P-31c", "property": "effective masses", "method": {"name": "r²SCAN without spin–orbit coupling or phonons, as the bare bands' conductivity masses, averaged over each edge's carriers at 300 K", "program": "The DFT code and BoltzTraP2 26.3.1"}, "notes": ["A carrier's mass is the harmonic mean over directions.", "The distance to the next band is the least at one k-point, among the states within 0.1 eV of the edge.", "Spin–orbit coupling splits a degenerate valence top, and can make the holes' density-of-states mass lighter.", "Coordinates of k are in the reciprocal axes of the conventional cell.", "The remaining notes are on the crystal's structure and ground state.", "r²SCAN puts Cu's and Ag's filled d levels too high, so such a compound's gap is typically 1 to 2 eV too narrow, and can close."], "caution": "Some of these results are doubtful; see the notes after them.", "values": {"electron_mass_mₑ": 6.1, "electron_masses_by_direction_mₑ": {"in the ab plane": 6.9, "along c": 5.0}, "electron_density_of_states_mass_mₑ": 15, "effective_density_of_conduction_states_at_300_K_per_cm3": 1.4e+21, "conduction_bottom_at": "near k = (0.45, −0.22, 0.34)", "distance_to_the_next_conduction_band_eV": 0.0, "hole_mass_mₑ": 4.3, "hole_masses_by_direction_mₑ": {"in the ab plane": 5.6, "along c": 2.9}, "hole_density_of_states_mass_mₑ": 7.6, "effective_density_of_valence_states_at_300_K_per_cm3": 5.3e+20, "valence_top_at": "Γ", "distance_to_the_next_valence_band_eV": 0.0}, "structure": {"cell": {"a": 5.325, "c": 10.291}, "sites": [["Ag", "2b", 0, 0, 0], ["Zn", "2c", "1/3", "2/3", 0.25], ["Rh", "2d", "2/3", "1/3", 0.25], ["F", "12i", 0.0075, 0.363, 0.6463]], "relaxed_in": "r²SCAN", "starting_structure": "a calculated one from the Alexandria database"}, "ground_state": {"method": "r²SCAN", "program": "dft", "energy_above_hull_meV_per_atom": 19, "magnetic_order": "none"}, "notes_on_the_results": {"notes": ["Two bands meet at the valence top.", "The gap of these bands, 2.22 eV, is well under HSE06's with spin–orbit coupling, 3.87, but HSE06 can overstate the gaps of such compounds, so either may be the nearer."], "on_the_method": {"known_error": "We have no test on bands as narrow as its electrons' and holes', whose masses depend strongly on the functional, and whose real carriers often hop as small polarons."}}, "run_times": {"this_property": ["r²SCAN single point with band energies, 2 runs (18 atoms, 48 k-points): 6 s (bands at 1 k-point) and 14 s (bands at 35 k-points) on 4 vCPUs (AMD EPYC).", "r²SCAN single point with band energies, 5 runs (18 atoms, 48 k-points): from 8 s (bands at 49 k-points) to 24 s (bands at 320 k-points) on 16 vCPUs (AMD EPYC), summing to 89 s.", "BoltzTraP2, band interpolation and Boltzmann transport (18 atoms, 10 bands, 504 irreducible k-points): 24 s on 4 vCPUs (AMD EPYC).", "Together these used 27 vCPU-minutes."]}}